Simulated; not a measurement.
{"formula": "Nd2Zr2O7", "space_group": "Fd-3m", "property": "sound speeds, the Debye temperature, and rough estimates of the thermal conductivity", "method": {"name": "Christoffel's equation for sound, starting from the crystal as relaxed in PBE+D3", "program": "dft", "run_in": "PBE+D3", "by_quantity": ["Debye temperature, longitudinal speed of sound, transverse speed of sound: PBE+D3, from the elastic constants"], "in_general": "The elastic constants, from strained cells in the ground state's own method, give the speeds and the Debye temperature. Cahill's model gives the conductivity of a glass, and Slack's formula a rough one for the crystal, with no scattering calculated and the anharmonicity guessed from Poisson's ratio. In our test on 51 measured crystals, with r²SCAN's elastic constants, Slack's was typically off by a factor of 2.6, either way. The ground state's own program gives the stresses. Our own scripts fit the elastic constants to them, and apply the published formulas.", "caveats": ["Our PAW files hold the 4f electrons of Nd in the core, as those of a trivalent ion, so its 4f moments and levels are left out unless a method treats that shell by name."]}, "values": {"longitudinal_sound_speed_of_a_polycrystal_in_km/s": 6.73, "shear_sound_speed_of_a_polycrystal_in_km/s": 3.76, "Debye_mean_of_the_sound_speeds_in_km/s": 4.18, "highest_sound_speed_in_any_direction_in_km/s": 6.74, "lowest_sound_speed_in_any_direction_in_km/s": 3.73, "acoustic_impedance_of_a_polycrystal_in_MRayl": 42.5, "Debye_temperature_from_the_elastic_constants_in_K": 518, "least_lattice_thermal_conductivity_at_300_K_by_Cahill's_model_in_W/(m_K)": 1.14, "lattice_thermal_conductivity_at_300_K_by_Slack's_formula_in_W/(m_K)": 9.0}, "structure": {"origin_choice": 2, "cell": {"a": 10.703}, "sites": [["Nd", "16c", 0, 0, 0], ["Zr", "16d", 0.5, 0.5, 0.5], ["O", "8a", 0.125, 0.125, 0.125], ["O", "48f", 0.4153, 0.125, 0.125]], "relaxed_in": "PBE+D3", "starting_structure": "a measured one from the Crystallography Open Database"}, "notes_on_the_results": {"notes": ["Sound, from the elastic constants by the DFT code's PBE+D3: in a polycrystal 6.73 km/s lengthwise and 3.76 in shear, from a bulk modulus of 167 GPa, a shear modulus of 89.2 GPa and a density of 6.32 g/cm³. Its acoustic impedance is 42.5 MRayl.", "The three waves' speeds in km/s are 6.71, 3.78 and 3.78 along a. Over all directions they range from 3.73 to 6.74.", "Debye temperature: 518 K, from a mean speed of 4.18 km/s, which is over the single crystal's directions and weights the slowest waves most.", "Cahill's model gives 1.14 W/(m K) at 300 K for the conductivity that its lattice would have as a glass, which is roughly the least that it could have.", "Slack's formula gives 9 W/(m K) at 300 K, for 22 atoms in the primitive cell and a Grüneisen parameter of 1.62, which is only guessed from Poisson's ratio, 0.27. No scattering of phonons was calculated."]}, "run_times": {"this_calculation": ["PBE+D3 relaxation in a fixed cell for the elastic constants, 2 runs (22 atoms, 4×4×4 k-mesh): 9 s (4 steps) and 25 s (5 steps) on 16 vCPUs (AMD EPYC)."]}}